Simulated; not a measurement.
{"formula": "VMnIrZn", "space_group": "F-43m", "property": "plasma frequency and Fermi velocity", "method": {"name": "r²SCAN", "program": "The DFT code and BoltzTraP2 26.3.1", "known_error": "In our tests on 28 metals, its plasma frequencies missed the measured ones by 13% in the median and were mostly too high, most of all in the magnets Fe and FeSn, at 1.7 and 2.6 times the measured."}, "notes": ["BoltzTraP2 interpolated the bands from 145 irreducible k-points. The sums over the Fermi surface are at 300 K, without spin–orbit coupling. The plasma frequency is Drude's, unscreened. All electrons are taken to have one mean free path λ, which isn't calculated. Correlations that make electrons heavier are left out.", "These are the figures of the magnetic order that is given, and can change much with that order.", "The remaining notes are on the crystal's structure and ground state.", "r²SCAN can give a metal moments that are too large, or that the real one lacks, and can choose the wrong order."], "caution": "The crystal's structure or ground state is in some doubt; see the notes after the results.", "values": {"plasma_frequency_eV": 5.21, "rms_fermi_velocity_1e5_m_per_s": 4.58, "resistivity_times_mean_free_path_1e-16_ohm_m2": 8.57, "spin_polarisation_of_current_percent": 4}, "structure": {"cell": {"a": 6.021}, "sites": [["V", "4a", 0, 0, 0], ["Mn", "4c", 0.25, 0.25, 0.25], ["Ir", "4d", 0.75, 0.75, 0.75], ["Zn", "4b", 0.5, 0.5, 0.5]], "relaxed_in": "r²SCAN", "starting_structure": "a calculated one from the Open Quantum Materials Database"}, "ground_state": {"method": "r²SCAN", "program": "dft", "energy_above_hull_meV_per_atom": 75, "magnetic_order": "ferrimagnetic", "kind_of_order_is_decided_in_this_method": false}, "notes_on_the_results": {"notes": ["The mean plasma frequency is 3.75 eV for the majority spin and 3.61 eV for the minority spin, which add in squares. In these sums the two spins have 0.25 and 0.42 states per eV and atom, with root-mean-square velocities of 5.40 and 4.01 × 10⁵ m/s. With one relaxation time, the current's spin polarisation is 4%, in favour of the majority spin.", "The remaining notes are on the crystal's structure and ground state.", "The magnetic order is undecided, since the lowest states are too close to rank with confidence."]}, "run_times": {"this_property": ["r²SCAN single point with band energies, 3 runs (4 atoms, 16×16×16 k-mesh, spin-polarised): from 14 s (bands at 145 k-points) to 32 s (bands at 320 k-points) on 4 vCPUs, summing to 72 s.", "BoltzTraP2, band interpolation and Boltzmann transport, 2 runs (4 atoms, 7 bands): 7 s (145 irreducible k-points) and 8 s (56 irreducible k-points) on 4 vCPUs (AMD EPYC).", "Together these used 5.8 vCPU-minutes."]}}